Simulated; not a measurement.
{"material": "amorphous Zn₆₀Sn₃₂Al₈ oxide", "nominal_atomic_percent": {"Al": 3.39, "O": 57.63, "Sn": 13.56, "Zn": 25.42}, "how_its_cells_were_made": "The learned potential PET-MAD-S 1.6 cooled 6 melts of about 98 atoms (starting temperature 3100 to 3600 K) at 69 to 80 K/ps, with its pressure corrected to DFT's, to 45% of their starting temperature, and then to 300 K in a few ps. VASP, in r²SCAN+rVV10 without spin, then relaxed each glass's atoms and volume at 0 K. Springs kept the hot anions from pairing. So fast a quench leaves more disorder than a real glass has, and the composition may really crystallise or unmix.", "cell": "Number 4 of 6. One cell's values scatter about the glass's.", "atoms_in_the_cell": {"Al": 4, "O": 57, "Sn": 13, "Zn": 25}, "structure": {"method": "A learned potential's quench, last relaxed in r²SCAN+rVV10 by our DFT code.", "cubic_cell_side_angstrom": 10.641, "positions_angstrom": {"Al": [[7.52, 5.02, 3.55], [9.8, 2.97, 2.67], [9.35, 10.46, 1.66], [3.8, 4.23, 0.02]], "O": [[3.19, 4.58, 1.63], [2.47, 3.34, 7.54], [0.25, 7.37, 4.35], [4.98, 10.07, 10.63], [5.77, 5.06, 3.66], [3.04, 8.57, 2.48], [6.37, 10.13, 2.45], [2.08, 8.5, 10.11], [5.65, 2.48, 1.87], [10.51, 5.56, 9.54], [4.67, 7.53, 0.47], [6.49, 1.7, 10.1], [7.76, 6.46, 9.77], [6.51, 1.97, 4.53], [3.12, 0.72, 1.67], [3.81, 9.99, 7.81], [0.83, 2.26, 2.28], [7.46, 1.5, 7.0], [6.92, 4.35, 8.0], [8.06, 3.92, 2.29], [1.21, 4.7, 5.17], [1.08, 8.69, 6.4], [9.57, 0.38, 8.66], [6.4, 6.85, 5.93], [9.33, 6.02, 6.95], [3.04, 6.08, 3.84], [6.64, 9.77, 6.03], [9.28, 9.45, 3.14], [1.41, 10.42, 4.35], [7.98, 4.43, 5.16], [5.56, 4.56, 10.64], [8.57, 3.51, 10.03], [9.07, 8.55, 6.25], [3.53, 2.52, 10.15], [9.58, 0.35, 5.67], [7.25, 9.29, 8.58], [4.82, 1.92, 7.36], [4.35, 5.15, 6.15], [8.29, 6.65, 3.49], [0.32, 10.51, 0.89], [8.79, 1.48, 2.04], [0.77, 2.83, 9.93], [2.04, 0.45, 9.56], [3.14, 2.91, 4.02], [10.24, 8.3, 9.17], [8.28, 9.56, 0.6], [3.49, 7.87, 5.69], [2.91, 5.22, 9.51], [5.7, 7.81, 3.27], [1.9, 0.91, 6.66], [10.08, 3.63, 7.68], [4.88, 7.35, 8.45], [0.86, 7.22, 1.54], [9.95, 2.7, 4.51], [4.08, 0.13, 4.88], [10.55, 4.6, 2.6], [1.67, 6.2, 7.39]], "Sn": [[4.83, 6.64, 4.62], [7.04, 3.32, 0.64], [3.89, 8.78, 9.49], [8.39, 10.29, 7.17], [5.66, 0.82, 5.88], [8.71, 5.05, 8.67], [1.79, 6.64, 5.38], [10.39, 9.3, 4.83], [1.2, 4.41, 8.62], [3.04, 1.53, 8.23], [1.62, 1.57, 0.6], [4.84, 9.01, 1.89], [2.73, 9.78, 6.0]], "Zn": [[0.53, 1.49, 5.41], [6.97, 10.47, 10.18], [5.89, 6.41, 10.06], [10.02, 4.4, 5.77], [2.96, 3.76, 5.72], [1.56, 9.11, 1.44], [10.18, 6.43, 2.74], [8.46, 8.22, 9.86], [10.54, 7.47, 7.5], [6.34, 4.84, 6.29], [6.47, 2.54, 8.36], [2.72, 6.57, 1.95], [6.94, 1.25, 2.82], [0.45, 9.99, 9.39], [9.74, 2.2, 9.06], [6.09, 8.3, 7.23], [7.52, 8.55, 3.14], [8.32, 6.89, 5.52], [4.69, 1.31, 0.59], [1.69, 4.03, 3.08], [0.71, 7.08, 10.29], [8.24, 2.36, 5.37], [4.56, 3.73, 2.95], [2.8, 1.03, 3.54], [3.66, 5.94, 7.81]]}}, "density": {"method": "The volume that VASP's r²SCAN+rVV10 gave after the learned potential's quench.", "known_error": "It was 4% from the measured density (root mean square) in 45 oxide glasses and dense films.", "g_per_cm3": 5.78}, "thermal_conductivity": {"method": "Calculated by the harmonic theory of Allen and Feldman, in r²SCAN+rVV10 without spin, by our plane-wave PAW DFT code. That relaxed the cell's atoms again at its volume, to 0.003 eV/Å, and found its force constants by perturbation theory, at 500 eV and Γ. They were interpolated to 4×4×4 wavevectors, with the long-ranged forces of the Born charges. A mode's diffusivity sums its couplings to the others by the heat flux, and we gave that sum's delta function a Gaussian's standard deviation of 1 meV, which is four spacings of the lower half of the modes. The modes have Bose–Einstein statistics, and the structure is frozen at every temperature. Anharmonicity, the long free paths of sound waves, any electrons' heat and a film's interfaces are left out.", "known_error": "It usually reads low, and it failed its check on films. For about 55 bulk oxide glasses at room temperature, it gave a median 0.8 of the measured value, and 0.65 to 1.1 for eight in ten. About a quarter of those were measured as diffusivities, which we multiplied by our own heat capacities. For 19 oxide and nitride films the median was 0.8 too, but that range was 0.5 to 1.6, and it predicted the changes between one laboratory's films no better than assuming none. In–Zn and In–Ga–Zn oxides read 0.45 to 0.75, and no oxide of Hf or Zr could be checked. Other temperatures are nearly unchecked, and the cold values can be much lower still, as Si₃N₄'s was at 100 K.", "cautions": ["Some of these results are doubtful; see the notes after them."], "at_300_k_w_per_m_k": 0.803, "along_x_y_and_z_at_300_k_w_per_m_k": [0.843, 0.842, 0.724], "by_temperature_w_per_m_k": {"100 K": 0.449, "150 K": 0.593, "200 K": 0.69, "250 K": 0.757, "300 K": 0.803, "400 K": 0.859, "500 K": 0.89, "600 K": 0.909}, "notes_on_the_results": {"cautions": ["In this cell, the Bragg reflections are near or over our limit for a glass, so there may be some crystalline order."]}}, "dielectric_response": {"method": "Perturbation theory in r²SCAN+rVV10 by our DFT code, on a shifted 2×2×2 mesh, with the ions' part from the harmonic modes at Γ. One soft mode can dominate that part in a cell.", "known_error": "These weren't themselves checked against measurements. In 356 oxide cells both constants were a median 2% above those of a method in VASP, whose static constant erred by about 25% against measured oxides. That one was 1.6 to 1.8 times too high for five of nine films with much La or Zr, and only 0.4 to 0.6 of the four highest measured constants, those of Nb₂O₅, SrTa₂O₆, LaLuO₃ and a bismuth borate.", "electronic_dielectric_constant": 4.01, "static_dielectric_constant": 12.4, "mean_born_charges_e": {"Al": 2.87, "O": -2.03, "Sn": 3.88, "Zn": 2.15}}, "run_times": ["r²SCAN+rVV10 relaxation, perturbation theory with a field and Allen–Feldman sums in our DFT code (99 atoms): 713 s on 16 vCPUs (AMD EPYC)."]}